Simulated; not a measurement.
{"formula": "DyTiGe", "space_group": "P4/nmm", "property": "orbital make-up of the electronic states", "method": {"name": "r²SCAN, with Löwdin's projections of the states", "program": "our DFT code", "known_error": "In our tests on 61 crystals, our DFT code and VASP agreed within 0.05 eV on a centre and 1 point on a share nine times in ten, but another choice of orbitals often changes a share by 10 to 60% of itself, and typically moves a centre by 0.1 eV, or by 0.3 for an early metal's d and 0.7 for a metal's p."}, "notes": ["Our DFT code projects the states on free atoms' orbitals, made orthogonal by Löwdin's method, and our own script averages over energy, so counts and shares are approximate.", "A shell's centre is the mean energy of the middle 80% of its filled states, over all its element's atoms, and its marks are the means around their 10% and 90% points. Its count includes its share of the bonds, so a formally empty shell has one too.", "Energies are from the Fermi level, and states are counted down to −17 eV. A shell may have gaps between its marks, so its centre is a mean and needn't be a level. Weight in a distant band can pull a mark far out, and the centre too.", "Densities of states are of both spins, and are converged to about 5%, except beside narrow peaks and in dips. Those at the Fermi level are averaged over about 0.1 eV, so beside a steep edge they take in its tail.", "The rest of the states lies in shells that aren't named, such as most elements' outer s, or in no orbital, as between the atoms. Most metals' empty p shells aren't projected on, so their neighbours' counts and shares take in part of that weight.", "The d shell of Dy is wide enough to take in part of the neighbours' states, so its weight in the filled states and at the Fermi level can be too high.", "The remaining notes are on the crystal's structure and ground state.", "Dy is calculated as trivalent, with its 4f electrons held in the core, so their moment and levels are left out. Its PAW file is pslibrary's, regenerated with an added f projector that was set by agreement with VASP.", "r²SCAN can give a metal moments that are too large, or that the real one lacks, and can choose the wrong order."], "caution": "The crystal's structure or ground state is in some doubt; see the notes after the results.", "structure": {"origin_choice": 2, "cell": {"a": 4.033, "c": 7.716}, "sites": [["Dy", "2c", 0.25, 0.25, 0.348], ["Ti", "2a", 0.75, 0.25, 0], ["Ge", "2c", 0.25, 0.25, 0.7577]], "relaxed_in": "r²SCAN", "starting_structure": "a measured one from the Crystallography Open Database"}, "values": {"filled_shells": {"Dy 5d": {"electrons_per_atom": 2.1, "centre_eV": -1.84, "lower_mark_eV": -6.4, "upper_mark_eV": -0.3}, "Ti 3d": {"electrons_per_atom": 2.9, "centre_eV": -1.32, "lower_mark_eV": -3.6, "upper_mark_eV": -0.4}, "Ge 4s": {"electrons_per_atom": 1.3, "centre_eV": -8.6, "lower_mark_eV": -9.2, "upper_mark_eV": -7.0}, "Ge 4p": {"electrons_per_atom": 3.3, "centre_eV": -2.4, "lower_mark_eV": -3.9, "upper_mark_eV": -1.0}}, "states_at_the_fermi_level_per_eV_per_atom": 0.37, "mean_states_per_eV_per_atom_in_ranges_from_the_fermi_level": {"−1.5 to 0 eV": 0.76, "−0.3 to 0 eV": 0.41, "0 to 0.3 eV": 0.44, "0 to 1.5 eV": 0.68}, "shares_at_the_fermi_level_percent": {"Dy 5d": 45, "Ti 3d": 40, "Ge 4p": 9, "the rest": 6}, "states_at_the_fermi_level_per_eV_per_atom_of_its_element": {"Dy 5d": 0.5, "Ti 3d": 0.45, "Ge 4s": 0.004, "Ge 4p": 0.097}}, "ground_state": {"method": "r²SCAN", "program": "our DFT code", "energy_above_hull_meV_per_atom": 0, "magnetic_order_without_4f_moments": "ferromagnetic"}, "notes_on_the_results": {"notes": ["Within 1.5 eV of the Fermi level the density of states, per eV and atom and averaged over about 0.1 eV, is highest (1.74) at −0.65 eV. It stays above half of that from −0.88 to −0.38 eV. Within 1.5 eV of the Fermi level it is lowest (0.32) at −1.25 eV.", "The remaining notes are on the crystal's structure and ground state.", "Learned potentials relaxed some other structures of this formula and put them higher, and DFT didn't calculate them, so one may still be lower.", "A non-collinear magnetic order, of which none was calculated, is likely to be lower."]}, "run_times": {"this_property": ["Our DFT code, r²SCAN single point with density of states (6 atoms, 405 k-points, 2,304-point k-mesh for the density of states, spin-polarised): 19 s on 16 vCPUs (AMD EPYC)."]}}